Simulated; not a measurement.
{"formula": "SnNb2O6", "space_group": "C2/c", "property": "effective masses", "method": {"name": "r²SCAN without spin–orbit coupling or phonons, as the bare bands' conductivity masses, averaged over each edge's carriers at 300 K", "program": "The DFT code and BoltzTraP2 26.3.1", "known_error": "In our tests against HSE06 with spin–orbit coupling, r²SCAN's mean masses were 8% off for the electrons of 12 semiconductors and 13% off for the holes of nine, which were mostly too light."}, "notes": ["A carrier's mass is the harmonic mean over directions.", "The distance to the next band is the least at one k-point, among the states within 0.1 eV of the edge.", "Coordinates of k are in the reciprocal axes of the conventional cell.", "The remaining notes are on the crystal's structure and ground state.", "The gap in r²SCAN is typically 20 to 30% too narrow, by our tests."], "values": {"electron_mass_mₑ": 2.4, "electron_masses_by_direction_mₑ": {"along b": 1.8, "at 34° from the normal to the ab plane": 2.1, "at 34° from a": 4.7}, "electron_density_of_states_mass_mₑ": 5.4, "effective_density_of_conduction_states_at_300_K_per_cm3": 3.2e+20, "conduction_bottom_at": "near k = (0.98, 0.27, −0.14)", "distance_to_the_next_conduction_band_eV": 0.09, "hole_mass_mₑ": 1.1, "hole_masses_by_direction_mₑ": {"at 34° from the normal to the bc plane": 0.48, "at 34° from c": 1.9, "along b": 5.3}, "hole_density_of_states_mass_mₑ": 1.8, "effective_density_of_valence_states_at_300_K_per_cm3": 5.9e+19, "valence_top_at": "zone-boundary point k = (1, 0, 0)", "distance_to_the_next_valence_band_eV": 1.0}, "structure": {"cell": {"a": 17.168, "b": 4.892, "c": 5.586, "beta": 91.39}, "sites": [["Sn", "4e", 0, 0.2273, 0.25], ["Nb", "8f", 0.1699, 0.2407, 0.6749], ["O", "8f", 0.0729, 0.0804, 0.5929], ["O", "8f", 0.1435, 0.4602, 0.9269], ["O", "8f", 0.2191, 0.0609, 0.3508]], "relaxed_in": "r²SCAN", "starting_structure": "a measured one from the Crystallography Open Database"}, "ground_state": {"method": "r²SCAN", "program": "dft", "energy_above_hull_meV_per_atom": 0, "magnetic_order": "none"}, "run_times": {"this_property": ["r²SCAN single point with band energies, 6 runs (18 atoms, 36 k-points): from 11 s (bands at 65 k-points) to 30 s (bands at 260 k-points) on 16 vCPUs, summing to 2.2 min.", "r²SCAN single point with band energies (18 atoms, 36 k-points, bands at 1 k-point): 11 s on 4 vCPUs (Intel Xeon).", "BoltzTraP2, band interpolation and Boltzmann transport (18 atoms, 4 bands, 671 irreducible k-points): 24 s on 4 vCPUs (AMD EPYC).", "Together these used 37 vCPU-minutes."]}}